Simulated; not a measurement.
{"formula": "V4Rh3Pt", "space_group": "Pmma", "property": "magnetic ground state among collinear orders", "method": {"name": "r²SCAN", "program": "dft", "known_error": "On metals of V to Ni other than oxides and halides in our tests, it told rightly whether a magnet has a net moment or is an antiferromagnet in 82 of 96, made strong magnets' net moments 14% too large on average, and gave moments to 13 of 22 that have no magnetic order. Its competing phases and elements may have used any of our builds. Put on one zero, their energies agreed within 0.13 meV per atom in nine of ten, but about one magnetic run in fifty ended in another state."}, "notes": ["The moments are spins alone, and a site's is that within a sphere whose radius is about 0.4 of its atom's shortest bond.", "A label such as V1 counts that element's sites, in the structure's order.", "The values with spin–orbit coupling rest on a further run, with no atom moved and the spins started along c. All the others leave it out.", "Plain r²SCAN's moments in the antiferromagnetic metals that we tested were about right where the measured ones are large, but 1 to 2 μB too high where those are about 2 μB or less. Plain r²SCAN also gives moments, small or large, to many metals that have no magnetic order."], "caution": "Some of these results are doubtful; see the notes after them.", "values": {"magnetic_order": "antiferromagnetic", "kind_of_order_is_decided_in_this_method": true, "net_moment_μB_per_formula_unit": 0.0, "site_moments_μB": {"V1": [1.03, -1.03], "V2": [1.13, -1.13]}, "with_spin_orbit": {"sizes_of_spin_moments_μB": {"V": {"from": 1.02, "to": 1.13}}}, "without_it_on_the_same_k_points": {"sizes_of_spin_moments_μB": {"V": {"from": 1.03, "to": 1.13}}}, "list_of_orders": [{"order": "the ground state's order (spins opposed in none of the V2–V2 pairs at 2.66 Å, all of the V1–V1 pairs at 2.69 Å, half of the V1–V2 pairs at 2.69 Å, none of the V1–V1 pairs at 2.73 Å and none of the V2–V2 pairs at 4.55 Å)", "energy_meV_per_magnetic_atom": -25}, {"order": "spins opposed in all of the V2–V2 pairs at 2.66 Å, none of the V1–V1 pairs at 2.69 Å, half of the V1–V2 pairs at 2.69 Å, all of the V1–V1 pairs at 2.73 Å and none of the V2–V2 pairs at 4.55 Å", "energy_meV_per_magnetic_atom": -22}, {"order": "spins opposed in none of the V2–V2 pairs at 2.66 Å, none of the V1–V1 pairs at 2.69 Å, half of the V1–V2 pairs at 2.69 Å, all of the V1–V1 pairs at 2.73 Å and none of the V2–V2 pairs at 4.55 Å", "energy_meV_per_magnetic_atom": -22}, {"order": "no moments", "energy_meV_per_magnetic_atom": 0}]}, "structure": {"cell": {"a": 8.704, "b": 5.466, "c": 4.626}, "sites": [["V", "4g", 0, 0.2504, 0], ["V", "4k", 0.25, 0.2442, 0.3544], ["Rh", "2c", 0, 0, 0.5], ["Rh", "2e", 0.25, 0, 0.8655], ["Rh", "2f", 0.25, 0.5, 0.8621], ["Pt", "2d", 0, 0.5, 0.5]], "relaxed_in": "r²SCAN", "starting_structure": "a calculated one from the Alexandria database"}, "ground_state": {"method": "r²SCAN", "program": "dft", "energy_above_hull_meV_per_atom": 38}, "notes_on_the_results": {"notes": ["By their coarse meshes of k-points, the list's energies can be several meV off.", "Spins are parallel out to 2.67 Å, and opposed in half of the V1–V2 pairs at 2.72 Å and in half of the V1–V1 pairs at 2.73 Å.", "This is the lowest state found from 52 collinear starts. The list's distances and energies, per V, are from rougher runs with fewer k-points, on the structure relaxed from parallel spins. With the two compared states relaxed and with the full k-points, this state lies 33 meV per V below the state without moments. The list leaves out further states, from −19.2 up.", "In its magnetic order, a distortion shifts atoms by up to 0.02 Å, which is averaged out in the structure that is given."]}}